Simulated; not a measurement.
{"formula": "Ra3Fe3TaSi2O14", "space_group": "P321", "property": "band gap", "method": {"name": "HSE06, without phonons or spin–orbit coupling, but for the values that name the coupling", "program": "dft", "known_error": "In our tests on 44 magnetic insulators of 3d metals, HSE06 missed the measured gap, mostly an edge of absorption, by 0.7 eV on average, and was usually too wide."}, "notes": ["The least direct gap is taken within one spin.", "Excitations within a partly filled d shell can absorb light far below this gap.", "That is with the moments along c, and is only an estimate, since a magnet's band edges may be other states in the two methods.", "The remaining notes are on the crystal's structure and ground state.", "Nearly all the compounds of Ra from which the hull is built are copies of like elements' compounds, so a missing competing phase is likelier than usual.", "r²SCAN+U can choose the wrong magnetic order, or give one to a crystal that really has none."], "caution": "The crystal's structure or ground state is in some doubt; see the notes after the results.", "structure": {"cell": {"a": 8.709, "c": 5.3}, "sites": [["Ra", "3e", 0.4324, 0, 0], ["Fe", "3f", 0.7458, 0, 0.5], ["Ta", "1a", 0, 0, 0], ["Si", "2d", "1/3", "2/3", 0.5152], ["O", "2d", "1/3", "2/3", 0.214], ["O", "6g", 0.1077, 0.2131, 0.2214], ["O", "6g", 0.1803, 0.704, 0.6353]], "relaxed_in": "r²SCAN+U (U = 2.5 eV on Fe)", "starting_structure": "a guess, made by putting other elements into another crystal's structure, with its cell estimated from like compounds, by learned potentials and a fit to DFT's volumes"}, "values": {"band_gap_eV": 4.09, "gap_type": "between opposite spins", "valence_top_at": "L", "conduction_bottom_at": "M", "least_direct_gap_eV": 4.26, "least_direct_gap_at": "Γ", "band_gap_with_spin_orbit_eV": 4.08, "sizes_of_the_largest_moments_within_atomic_spheres_μB": {"Fe": 3.84, "O": 0.16}}, "ground_state": {"method": "r²SCAN+U", "program": "dft", "energy_above_hull_meV_per_atom": 0, "band_gap_eV": 2.97, "band_gap_with_spin_orbit_eV": 2.96, "magnetic_order": "ferrimagnetic", "kind_of_order_is_decided_in_this_method": false}, "notes_on_the_results": {"notes": ["The valence top is in the majority spin, and the conduction bottom in the other.", "The gap with spin–orbit coupling is HSE06's, less the 0.01 eV that the coupling takes from the gap in r²SCAN+U on this structure.", "The remaining notes are on the crystal's structure and ground state.", "The magnetic order is undecided, since most of the net moment is that of Fe spins, alone or in chains or layers, on which the other spins' couplings largely cancel, and no order was obtained that differs only in that these alternate.", "A non-collinear magnetic order, of which none was calculated, is likely to be lower."]}, "run_times": {"this_property": ["HSE06 single point with band energies (23 atoms, 18 k-points, bands at 6 k-points, spin-polarised): 66 s on 32 vCPUs (Intel Xeon)."]}}